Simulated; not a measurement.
{"formula": "Ti3W", "space_group": "Fm-3m", "property": "Raman spectrum", "method": {"name": "harmonic modes at Γ, from force constants by displacements in r²SCAN", "program": "The DFT code, with our own scripts for the modes and their symmetries", "known_error": "In our tests on 8 metals, half of 23 measured Raman lines were met within 2.1%, but three were 13 to 15% off."}, "notes": ["The lines' areas aren't calculated.", "Scattering by magnons is left out.", "The k-points can move a metal's low modes far: in our tests a denser mesh raised one by half in one metal, and made a large imaginary one real in another.", "The values leave out spin–orbit coupling.", "The remaining notes are on the crystal's structure and ground state.", "r²SCAN can give a metal moments that are too large, or that the real one lacks, and can choose the wrong order."], "caution": "Some of these results are doubtful; see the notes after them.", "structure": {"cell": {"a": 6.418}, "sites": [["Ti", "4a", 0, 0, 0], ["Ti", "8c", 0.25, 0.25, 0.25], ["W", "4b", 0.5, 0.5, 0.5]], "relaxed_in": "r²SCAN", "starting_structure": "an ordered model of a disordered alloy, made by putting other elements into a structure from the Materials Project or the Crystallography Open Database and relaxing it with the learned potential PET-OMat"}, "values": {"lines_allowed_by_symmetry": 1, "strongest_line_cm-1": 216, "strongest_line_percent_of_area": null, "strongest_line_efficiency_1e-9_per_cm_per_sr": null, "total_efficiency_1e-9_per_cm_per_sr": null, "lines": [{"frequency_cm-1": 216, "symmetry": "T2g", "kinetic_energy_and_motion": "Ti 100%"}], "optical_modes_by_where_symmetry_allows_them": {"Raman": "T2g", "infrared": "2T1u"}}, "ground_state": {"method": "r²SCAN", "program": "dft", "energy_above_hull_meV_per_atom": 81, "magnetic_order": "ferromagnetic"}, "notes_on_the_results": {"notes": ["In r²SCAN the crystal has no gap, so any laser would be in resonance.", "A separate calculation of its harmonic spectrum, by frozen waves, found no imaginary mode at its own wavevectors.", "The remaining notes are on the crystal's structure and ground state.", "Another structure of this formula, one from Alexandria in space group P2_1/m, lies 12 meV per atom below the crystal."]}, "run_times": {"this_property": ["r²SCAN finite-difference Γ-point phonons with their ground state (4 atoms, 15×15×15 k-mesh, spin-polarised): 64 s on 16 vCPUs (Intel Xeon)."]}}